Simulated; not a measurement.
{"formula": "Sr2YTaO6", "space_group": "P2_1/c", "property": "Raman spectrum", "method": {"name": "harmonic modes at Γ, from force constants, Born charges and Raman tensors by perturbation theory in r²SCAN, with Placzek's formula for a powder's areas at 532 nm and 300 K, off resonance", "program": "The DFT code, with our own scripts for the modes, their symmetries and their areas", "known_error": "In our tests on 40 insulators, half of 110 measured Raman lines were met within 1.4%, and nine in ten within 7%; the line of largest area was the one that is measured strongest in 8 of 10 crystals (whose spectra we took from memory), and no efficiency was set against a measured one."}, "notes": ["Strongest means of largest area. Widths aren't calculated, and a narrow line may stand taller.", "Only a few kinds of bond are examined in naming a mode's motion, so it may also stretch others.", "The values leave out spin–orbit coupling.", "The remaining notes are on the crystal's structure and ground state.", "In a wide-gap oxide of Ti, V, Nb, Ta, Mo or W, the gap in r²SCAN is typically 0 to 15% below the measured edge of absorption, by our tests."], "caution": "Some of these results are doubtful; see the notes after them.", "values": {"lines_allowed_by_symmetry": 24, "strongest_line_cm-1": 800, "strongest_line_percent_of_area": 18, "strongest_line_efficiency_1e-9_per_cm_per_sr": 39, "total_efficiency_1e-9_per_cm_per_sr": 220, "lines": [{"frequency_cm-1": 104, "symmetry": "Ag", "area_percent_of_strongest": 4, "kinetic_energy_and_motion": "Sr 60%, O 40%"}, {"frequency_cm-1": 110, "symmetry": "Ag", "area_percent_of_strongest": 11, "kinetic_energy_and_motion": "Sr 79%, O 21%"}, {"frequency_cm-1": 118, "symmetry": "Bg", "area_percent_of_strongest": 7, "kinetic_energy_and_motion": "Sr 93%"}, {"frequency_cm-1": 127, "symmetry": "Ag", "area_percent_of_strongest": 23, "kinetic_energy_and_motion": "Sr 93%"}, {"frequency_cm-1": 141, "symmetry": "Bg", "area_percent_of_strongest": 26, "kinetic_energy_and_motion": "Sr 95%"}, {"frequency_cm-1": 152, "symmetry": "Bg", "area_percent_of_strongest": 14, "kinetic_energy_and_motion": "O 92%; turns TaO₆ groups"}, {"frequency_cm-1": 154, "symmetry": "Bg", "area_percent_of_strongest": 18, "kinetic_energy_and_motion": "Sr 85%"}, {"frequency_cm-1": 161, "symmetry": "Bg", "area_percent_of_strongest": 24, "kinetic_energy_and_motion": "O 94%; turns TaO₆ groups"}, {"frequency_cm-1": 178, "symmetry": "Ag", "area_percent_of_strongest": 49, "kinetic_energy_and_motion": "Sr 58%, O 42%"}, {"frequency_cm-1": 226, "symmetry": "Ag", "area_percent_of_strongest": 13, "kinetic_energy_and_motion": "O 95%; turns TaO₆ groups"}, {"frequency_cm-1": 268, "symmetry": "Ag", "area_percent_of_strongest": 16, "kinetic_energy_and_motion": "O 97%; turns TaO₆ groups"}, {"frequency_cm-1": 276, "symmetry": "Bg", "area_percent_of_strongest": 4, "kinetic_energy_and_motion": "O 92%; turns TaO₆ groups"}, {"frequency_cm-1": 348, "symmetry": "Ag", "area_percent_of_strongest": 18, "kinetic_energy_and_motion": "O 99%; bends TaO₆ groups"}, {"frequency_cm-1": 378, "symmetry": "Bg", "area_percent_of_strongest": 7, "kinetic_energy_and_motion": "O 99%; bends TaO₆ groups"}, {"frequency_cm-1": 406, "symmetry": "Bg", "area_percent_of_strongest": 32, "kinetic_energy_and_motion": "O 99%; bends TaO₆ groups"}, {"frequency_cm-1": 417, "symmetry": "Ag", "area_percent_of_strongest": 33, "kinetic_energy_and_motion": "O 100%; bends TaO₆ groups"}, {"frequency_cm-1": 422, "symmetry": "Ag", "area_percent_of_strongest": 85, "kinetic_energy_and_motion": "O 100%; bends TaO₆ groups"}, {"frequency_cm-1": 449, "symmetry": "Bg", "area_percent_of_strongest": 18, "kinetic_energy_and_motion": "O 100%; bends TaO₆ groups"}, {"frequency_cm-1": 567, "symmetry": "Ag", "area_percent_of_strongest": 16, "kinetic_energy_and_motion": "O 100%; stretches Ta–O antisymmetrically"}, {"frequency_cm-1": 570, "symmetry": "Bg", "area_percent_of_strongest": 12, "kinetic_energy_and_motion": "O 100%; stretches Ta–O antisymmetrically"}, {"frequency_cm-1": 575, "symmetry": "Ag", "area_percent_of_strongest": 21, "kinetic_energy_and_motion": "O 100%; stretches Ta–O antisymmetrically"}, {"frequency_cm-1": 707, "symmetry": "Bg", "area_percent_of_strongest": "<1", "kinetic_energy_and_motion": "O 99%; stretches Ta–O antisymmetrically"}, {"frequency_cm-1": 787, "symmetry": "Bg", "area_percent_of_strongest": "<1", "kinetic_energy_and_motion": "O 100%; stretches Ta–O symmetrically"}, {"frequency_cm-1": 800, "symmetry": "Ag", "area_percent_of_strongest": 100, "kinetic_energy_and_motion": "O 100%; stretches Ta–O symmetrically"}], "optical_modes_by_where_symmetry_allows_them": {"Raman": "12Ag + 12Bg", "infrared": "17Au + 16Bu"}, "mean_electronic_permittivity": 4.04}, "structure": {"cell": {"a": 5.808, "b": 5.883, "c": 10.069, "beta": 125.03}, "sites": [["Sr", "4e", 0.258, 0.0362, 0.7497], ["Y", "2a", 0, 0, 0], ["Ta", "2d", 0.5, 0, 0.5], ["O", "4e", 0.1848, 0.0237, 0.2655], ["O", "4e", 0.2678, 0.6973, 0.041], ["O", "4e", 0.3502, 0.226, 0.0447]], "relaxed_in": "r²SCAN", "starting_structure": "a measured one from the Crystallography Open Database"}, "ground_state": {"method": "r²SCAN", "program": "dft", "energy_above_hull_meV_per_atom": 0, "magnetic_order": "none"}, "notes_on_the_results": {"notes": ["The line at 422 cm⁻¹ is 85% as strong as the strongest, so a small error could make them change places.", "In the vibration at 800 cm⁻¹, with the largest move of an atom taken as 0.1 Å, the first-order changes of length include +0.09 to +0.10 Å for Ta–O (1.99 to 2.00 Å long), −0.10 to −0.09 Å for Y–O (2.24 to 2.25 Å long) and −0.03 to 0.00 Å for Sr–O (2.51 to 2.92 Å long, and changing most at 2.54).", "For the three strongest lines, the sites with at least 15% of the kinetic energy are: O2 (35%), O1 (34%) and O3 (31%) in the Ag line at 800 cm⁻¹; O1 (55%), O2 (25%) and O3 (20%) in the Ag line at 422 cm⁻¹; Sr (58%), O3 (18%) and O2 (18%) in the Ag line at 178 cm⁻¹. An element's sites are numbered in the structure's order.", "A separate calculation of its harmonic spectrum, by frozen waves, found no imaginary mode at its own wavevectors."]}, "run_times": {"this_property": ["r²SCAN DFPT Γ-point phonons, permittivity and Born charges with their ground state (20 atoms, 36 k-points, further k-points of its own for the field's response): 33 s on 16 vCPUs (AMD EPYC).", "r²SCAN DFPT Raman tensors and χ⁽²⁾ with their ground state (20 atoms, 18 k-points, 75-point k-mesh for the density and further k-points of its own for the field's response): 94 s on 16 vCPUs (AMD EPYC).", "Together these used 34 vCPU-minutes."]}}